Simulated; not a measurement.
{"formula": "NaZnCrF6", "space_group": "P-31c", "property": "band gap", "method": {"name": "HSE06, without phonons or spin–orbit coupling", "program": "dft", "known_error": "In our tests on 44 magnetic insulators of 3d metals, HSE06 missed the measured gap, mostly an edge of absorption, by 0.7 eV on average, and was usually too wide."}, "notes": ["HSE06's band edges were sought on its k-mesh, at points where the ground state's bands lie at or near their edges, and where its own levels pointed to a narrower gap. So a place that symmetry doesn't fix is usually taken from those bands, and is only rough.", "Excitations within a partly filled d shell can absorb light far below this gap.", "Coordinates of k are in the reciprocal axes of the conventional cell.", "The remaining notes are on the crystal's structure and ground state.", "r²SCAN+U can choose the wrong magnetic order, or give one to a crystal that really has none."], "caution": "The crystal's structure or ground state is in some doubt; see the notes after the results.", "structure": {"cell": {"a": 5.219, "c": 9.598}, "sites": [["Na", "2b", 0, 0, 0], ["Zn", "2c", "1/3", "2/3", 0.25], ["Cr", "2d", "2/3", "1/3", 0.25], ["F", "12i", 0.017, 0.3687, 0.6407]], "relaxed_in": "r²SCAN+U (U = 1 eV on Cr)", "starting_structure": "a calculated one from the Alexandria database"}, "values": {"band_gap_eV": 6.01, "gap_type": "direct", "valence_top_at": "near k = (0.47, 0.05, 0.26)", "conduction_bottom_at": "near k = (0.47, 0.05, 0.26)", "least_direct_gap_eV": 6.01, "sizes_of_the_largest_moments_within_atomic_spheres_μB": {"Cr": 2.44}}, "ground_state": {"method": "r²SCAN+U", "program": "dft", "energy_above_hull_meV_per_atom": 3, "band_gap_eV": 4.23, "magnetic_order": "ferromagnetic", "kind_of_order_is_decided_in_this_method": false}, "notes_on_the_results": {"notes": ["Both edges belong to the majority spin.", "The conduction bands are as low at a point near k = (0.25, 0.25, 0.5), to within 0.01 eV.", "The remaining notes are on the crystal's structure and ground state.", "The magnetic order is undecided, since the lowest states are too close to rank with confidence."]}, "run_times": {"this_property": ["HSE06 single point with band energies (18 atoms, 32 k-points, bands at 5 k-points, spin-polarised): 31 s on 16 vCPUs (AMD EPYC)."]}}